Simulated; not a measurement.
{"formula": "Cu2As2O7", "space_group": "C2/m", "property": "altermagnetism and spin splitting", "method": {"name": "r²SCAN+U (U = 3 eV on Cu)", "program": "dft", "known_error": "Its classing of a given order agreed with a second analysis for all 137 antiferromagnets in our tests, so it is as sure as the calculated order and structure."}, "notes": ["The remaining notes are on the crystal's structure and ground state.", "A crystal with this formula and space group has been made, but this one began from another, predicted structure, and needn't have the same arrangement of atoms.", "In our tests on ten oxides and oxychlorides of divalent Cu, the gap in r²SCAN with a U missed measured ones by 0.4 eV on average, and was from 1.0 too narrow to 0.4 too wide.", "r²SCAN+U can choose the wrong magnetic order, or give one to a crystal that really has none."], "caution": "The crystal's structure or ground state is in some doubt; see the notes after the results.", "values": {"is_altermagnet": false, "largest_spin_moment_within_a_sphere_μB": 0.75}, "structure": {"cell": {"a": 6.167, "b": 8.682, "c": 4.834, "beta": 96.44}, "sites": [["Cu", "4g", 0, 0.3101, 0], ["As", "4i", 0.2567, 0, 0.3959], ["O", "2c", 0, 0, 0.5], ["O", "4i", 0.4038, 0, 0.7173], ["O", "8j", 0.2496, 0.1675, 0.2138]], "relaxed_in": "r²SCAN+U (U = 3 eV on Cu)", "starting_structure": "a calculated one from the Alexandria database"}, "ground_state": {"method": "r²SCAN+U", "program": "dft", "energy_above_hull_meV_per_atom": 55, "magnetic_order": "antiferromagnetic"}, "notes_on_the_results": {"notes": ["In the calculated order, spins are opposed in all of the Cu–Cu pairs at 3.26 Å and in all at 3.30 Å. The real crystal's pattern can be another.", "It isn't an altermagnet, since an inversion takes one spin's atoms to the other's, which makes the two spins' bands the same at every k-point. None of the orders that were searched is one.", "The remaining notes are on the crystal's structure and ground state.", "Started from a learned potential's guess instead, DFT relaxes the crystal into another form, with space group C2/m and 12.26 Å³ per atom, which is 41 meV per atom lower.", "Another structure of this formula, a measured one (COD 4505377) in space group C2/c, lies 52 meV per atom below the crystal."]}}